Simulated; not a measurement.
{"formula": "CaLaAsSe", "space_group": "R3m", "property": "effective masses", "method": {"name": "r²SCAN+rVV10 without spin–orbit coupling or phonons, as the bare bands' conductivity masses, averaged over each edge's carriers at 300 K", "program": "The DFT code and BoltzTraP2 26.3.1", "known_error": "In our tests against HSE06 with spin–orbit coupling, r²SCAN's mean masses were 8% off for the electrons of 12 semiconductors and 13% off for the holes of nine, which were mostly too light."}, "notes": ["A carrier's mass is the harmonic mean over directions.", "The distance to the next band is the least at one k-point, among the states within 0.1 eV of the edge.", "Spin–orbit coupling splits a degenerate valence top, and can make the holes' density-of-states mass lighter.", "Coordinates of k are in the reciprocal axes of the conventional cell."], "caution": "The crystal's structure or ground state is in some doubt; see the notes after the results.", "values": {"electron_mass_mₑ": 0.36, "electron_masses_by_direction_mₑ": {"in the ab plane": 0.37, "along c": 0.35}, "electron_density_of_states_mass_mₑ": 0.97, "effective_density_of_conduction_states_at_300_K_per_cm3": 2.4e+19, "conduction_bottom_at": "zone-boundary point k = (0, 0.5, 1)", "distance_to_the_next_conduction_band_eV": 1.84, "hole_mass_mₑ": 0.91, "hole_masses_by_direction_mₑ": {"in the ab plane": 0.92, "along c": 0.9}, "hole_density_of_states_mass_mₑ": 1.3, "effective_density_of_valence_states_at_300_K_per_cm3": 3.9e+19, "valence_top_at": "Γ", "distance_to_the_next_valence_band_eV": 0.0}, "structure": {"cell": {"a": 4.316, "c": 20.843}, "sites": [["Ca", "3a", 0, 0, 0], ["La", "3a", 0, 0, 0.4926], ["As", "3a", 0, 0, 0.7477], ["Se", "3a", 0, 0, 0.2493]], "relaxed_in": "r²SCAN+rVV10", "starting_structure": "a calculated one from the Alexandria database"}, "ground_state": {"method": "r²SCAN+rVV10", "program": "dft", "energy_above_hull_meV_per_atom": 67, "magnetic_order": "none"}, "notes_on_the_results": {"notes": ["Two bands meet at the valence top, to within 5 meV.", "The remaining notes are on the crystal's structure and ground state.", "At its size, the gap in r²SCAN+rVV10 is typically 20 to 40% too narrow, by our tests, and can be under half the real one."]}, "run_times": {"this_property": ["r²SCAN+rVV10 single point with band energies, 6 runs (4 atoms, 108 k-points): from 10 s (bands at 58 k-points) to 20 s (bands at 320 k-points) on 4 vCPUs (AMD EPYC), summing to 91 s.", "BoltzTraP2, band interpolation and Boltzmann transport (4 atoms, 4 bands, 747 irreducible k-points): 34 s on 4 vCPUs (AMD EPYC).", "Together these used 8.3 vCPU-minutes."]}}